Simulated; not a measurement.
{"material": "amorphous B₀.₆Y₀.₄O₁.₅ on 4H-SiC", "family": "amorphous insulators on GaN and silicon carbide", "design": {"channel": "4H-SiC", "host": "B", "guest": "Y", "share": 0.4, "nitrogen": 0}, "what": "one cell of amorphous B₀.₆Y₀.₄O₁.₅", "formula": "Y19B29O72", "method": "Quenched from the melt with the learned potential PET-MAD, which also gave the vibrations, and relaxed with its cell in r²SCAN (our DFT code). The gap with vibrations is from one snapshot, so its difference from the gap at rest is noisy. A gap is at Γ. It passes over one filled level for every 20 anions, and up to as many empty ones that are spread over fewer than ten atoms. The optical permittivity is from r²SCAN in VASP.", "check_against_measurements": {"summary": "Barriers for holes were compared with 18 photoemission values from three groups, mostly of simple oxides on GaN. A change of insulator within one group's values was 0.63 eV off, against 1.03 eV for predicting no change, but among the metal oxides alone it was hardly better than predicting no change. Barriers for electrons failed the same check (1.6 eV off, no better than no change), and oxynitrides, the interface's own dipole and the other properties are unchecked.", "properties": {"barrier for holes": {"bar": "missed, with an error in a change of 0.63 eV, where 0.5 was allowed and predicting no change gives 1.03", "least_change_taken_as_resolved": "0.65 eV"}}, "failed": {"barrier for electrons": "an error in a change of 1.63 eV, against a bar of 0.50 and 1.60 for predicting no change"}}, "known_limit": "Against 12 measured cases on GaN and SiC, ten of this method's conduction edges were within about 0.8 eV, as often high as low. MgO's was about 3 eV too low, and that of an oxide of Al and Ti 1.5 eV too high. So a change in the barrier for electrons between insulators was no better than predicting none.", "caveats": ["By our own rule, a cell is partly crystallised if its cations' strongest Bragg peak is over half a perfect crystal's. Glassy ones have 0.15 to 0.4 of it, and some lie between.", "The hybrid's gaps of these glasses can miss those of real films by about 2 eV either way. Silica's is 9.9 eV against a measured 8.9 (Afanas'ev and Stesmans, 2000), and MgO's barriers on GaN are 2.3 eV for holes and 0.1 for electrons, against a measured 1.2 and 2.8 (Supardan and colleagues, 2019)."], "quench_ps": 13.8, "partly_crystallised": false, "density_g_cm3": 3.401, "optical_permittivity_zz": 2.791, "gap_ev": {"r2scan": 5.266, "hse06": 6.401, "dielectric_dependent_pbe0": 8.2, "dielectric_dependent_pbe0_with_vibrations": 7.825}, "cations": {"B": {"anions_around": 3.0, "median_bond_angstrom": 1.373}, "Y": {"anions_around": 6.842, "median_bond_angstrom": 2.305}}, "largest_force_left_ev_angstrom": 0.019, "structure_from_learned_potential": {"lattice_angstrom": [[11.632, 0.0, 0.0], [0.0, 11.632, 0.0], [0.0, 0.0, 11.632]], "sites_fractional": [["B", 0.5243, 0.5029, 0.5512], ["O", 0.5679, 0.6801, 0.9181], ["B", 0.3706, 0.219, 0.1464], ["O", 0.7085, 0.9425, 0.5251], ["O", 0.5573, 0.6104, 0.3264], ["O", 0.9702, 0.3279, 0.189], ["O", 0.0115, 0.9171, 0.4949], ["B", 0.9865, 0.6165, 0.6943], ["O", 0.8938, 0.8212, 0.0755], ["B", 0.7404, 0.2414, 0.8786], ["O", 0.1865, 0.9756, 0.5758], ["Y", 0.7309, 0.1487, 0.4783], ["O", 0.4603, 0.2948, 0.152], ["O", 0.2356, 0.7181, 0.0454], ["Y", 0.2765, 0.5785, 0.6658], ["O", 0.8712, 0.4787, 0.2939], ["O", 0.7641, 0.3424, 0.5303], ["O", 0.2628, 0.727, 0.8463], ["O", 0.3582, 0.7577, 0.6331], ["O", 0.6089, 0.1552, 0.6152], ["O", 0.6341, 0.2989, 0.9074], ["O", 0.6706, 0.5346, 0.0043], ["O", 0.0865, 0.7121, 0.3122], ["O", 0.5385, 0.409, 0.4814], ["O", 0.7892, 0.9649, 0.249], ["B", 0.6891, 0.0092, 0.203], ["Y", 0.144, 0.5897, 0.9245], ["O", 0.6387, 0.0934, 0.2748], ["B", 0.3978, 0.0484, 0.8164], ["B", 0.9016, 0.7296, 0.0016], ["Y", 0.0076, 0.3853, 0.7291], ["Y", 0.4578, 0.4764, 0.2198], ["Y", 0.1326, 0.2908, 0.3], ["O", 0.3229, 0.2563, 0.6166], ["O", 0.7692, 0.9195, 0.7699], ["O", 0.8989, 0.5522, 0.7425], ["B", 0.2267, 0.3103, 0.5789], ["Y", 0.6046, 0.991, 0.718], ["O", 0.0937, 0.5909, 0.7409], ["O", 0.3032, 0.4719, 0.3246], ["O", 0.5335, 0.8541, 0.5745], ["B", 0.3058, 0.749, 0.9557], ["B", 0.8785, 0.3295, 0.5112], ["O", 0.9882, 0.9462, 0.2481], ["Y", 0.216, 0.078, 0.0346], ["O", 0.6929, 0.2732, 0.3336], ["O", 0.2919, 0.0334, 0.8675], ["O", 0.5848, 0.8807, 0.8933], ["B", 0.5696, 0.379, 0.8471], ["O", 0.7185, 0.2208, 0.1329], ["B", 0.5619, 0.5923, 0.0011], ["O", 0.8273, 0.4361, 0.096], ["O", 0.6275, 0.7903, 0.4041], ["O", 0.9129, 0.2254, 0.4637], ["B", 0.039, 0.954, 0.8635], ["B", 0.1256, 0.899, 0.5089], ["B", 0.5421, 0.7053, 0.3898], ["Y", 0.7287, 0.6071, 0.807], ["B", 0.8904, 0.9876, 0.1931], ["B", 0.6839, 0.2046, 0.242], ["O", 0.4094, 0.804, 0.9686], ["O", 0.6167, 0.4517, 0.7738], ["B", 0.4396, 0.7787, 0.5541], ["B", 0.1488, 0.3125, 0.9431], ["B", 0.8922, 0.4154, 0.1985], ["O", 0.4403, 0.7217, 0.4504], ["O", 0.0924, 0.9348, 0.9664], ["O", 0.2686, 0.3077, 0.9249], ["O", 0.8395, 0.297, 0.8573], ["O", 0.1763, 0.9728, 0.1911], ["O", 0.9976, 0.6614, 0.0148], ["O", 0.1901, 0.8113, 0.4623], ["O", 0.7876, 0.6079, 0.4694], ["O", 0.6474, 0.4572, 0.1922], ["O", 0.9561, 0.4139, 0.5414], ["O", 0.9702, 0.0552, 0.851], ["O", 0.096, 0.2215, 0.9936], ["O", 0.0498, 0.8853, 0.769], ["Y", 0.0558, 0.1141, 0.526], ["B", 0.6269, 0.8637, 0.4969], ["O", 0.6493, 0.9868, 0.0977], ["Y", 0.9707, 0.5751, 0.4324], ["Y", 0.696, 0.4616, 0.3812], ["Y", 0.7753, 0.9296, 0.9526], ["O", 0.3017, 0.4955, 0.845], ["O", 0.9798, 0.6856, 0.6008], ["Y", 0.4918, 0.2982, 0.6408], ["Y", 0.2507, 0.8903, 0.7336], ["O", 0.6074, 0.5875, 0.5616], ["O", 0.8975, 0.0523, 0.0967], ["O", 0.2591, 0.2391, 0.1766], ["O", 0.1837, 0.4063, 0.6356], ["O", 0.4126, 0.9839, 0.7181], ["O", 0.451, 0.3521, 0.8472], ["O", 0.8223, 0.7256, 0.9164], ["O", 0.1691, 0.2651, 0.4851], ["O", 0.0857, 0.4054, 0.9092], ["B", 0.1609, 0.7171, 0.4008], ["B", 0.5191, 0.7934, 0.9257], ["O", 0.3923, 0.1137, 0.0941], ["O", 0.7338, 0.1279, 0.909], ["Y", 0.0799, 0.8076, 0.1321], ["O", 0.9056, 0.0619, 0.6493], ["B", 0.0894, 0.0128, 0.2588], ["O", 0.4903, 0.1103, 0.8517], ["B", 0.2074, 0.5163, 0.3684], ["B", 0.7174, 0.6382, 0.557], ["Y", 0.5636, 0.1512, 0.0261], ["B", 0.9639, 0.1068, 0.7404], ["O", 0.4344, 0.4985, 0.624], ["O", 0.7423, 0.711, 0.6441], ["O", 0.4697, 0.5654, 0.0602], ["O", 0.1029, 0.4719, 0.3437], ["O", 0.034, 0.1987, 0.7147], ["B", 0.3382, 0.3897, 0.8711], ["Y", 0.8825, 0.8642, 0.6364], ["O", 0.0897, 0.1053, 0.328], ["Y", 0.9017, 0.2281, 0.0355], ["B", 0.7132, 0.4739, 0.1006], ["O", 0.205, 0.6123, 0.4478]]}, "structure_after_r2scan": {"lattice_angstrom": [[11.719, -0.01, 0.225], [-0.01, 11.234, 0.433], [0.225, 0.433, 11.721]], "sites_fractional": [["B", 0.5149, 0.4777, 0.5115], ["O", 0.5816, 0.715, 0.9341], ["B", 0.379, 0.2245, 0.1485], ["O", 0.706, 0.9447, 0.5156], ["O", 0.549, 0.6459, 0.297], ["O", 0.9875, 0.3553, 0.1827], ["O", 0.01, 0.9103, 0.4886], ["B", 0.011, 0.6337, 0.6921], ["O", 0.904, 0.8306, 0.0845], ["B", 0.7434, 0.2333, 0.8495], ["O", 0.1673, 0.96, 0.5923], ["Y", 0.7027, 0.155, 0.4469], ["O", 0.458, 0.3013, 0.1776], ["O", 0.2385, 0.7158, 0.0697], ["Y", 0.2843, 0.5569, 0.6424], ["O", 0.8779, 0.5009, 0.283], ["O", 0.7344, 0.3435, 0.5054], ["O", 0.3014, 0.7373, 0.8787], ["O", 0.3628, 0.7421, 0.6359], ["O", 0.591, 0.1427, 0.5987], ["O", 0.6347, 0.2895, 0.8501], ["O", 0.6767, 0.5442, 0.9932], ["O", 0.0848, 0.7081, 0.3341], ["O", 0.5143, 0.4233, 0.4125], ["O", 0.7923, 0.9698, 0.2612], ["B", 0.6999, 0.0107, 0.2002], ["Y", 0.1416, 0.6237, 0.9127], ["O", 0.6376, 0.101, 0.2525], ["B", 0.3883, 0.0389, 0.8126], ["B", 0.9155, 0.7297, 0.0258], ["Y", 0.9958, 0.3706, 0.7389], ["Y", 0.4547, 0.4854, 0.2234], ["Y", 0.1435, 0.296, 0.2967], ["O", 0.2993, 0.2348, 0.6401], ["O", 0.7501, 0.8542, 0.7667], ["O", 0.9353, 0.5689, 0.7651], ["B", 0.2119, 0.2938, 0.5889], ["Y", 0.6042, 0.9804, 0.7164], ["O", 0.1255, 0.6406, 0.7184], ["O", 0.2803, 0.461, 0.303], ["O", 0.5317, 0.8528, 0.5701], ["B", 0.3214, 0.7539, 0.9905], ["B", 0.8462, 0.3182, 0.5242], ["O", 0.9909, 0.9488, 0.2587], ["Y", 0.2267, 0.087, 0.0413], ["O", 0.7168, 0.282, 0.2903], ["O", 0.2858, 0.0244, 0.868], ["O", 0.5768, 0.9241, 0.9172], ["B", 0.5736, 0.3991, 0.835], ["O", 0.7023, 0.2339, 0.0906], ["B", 0.567, 0.6025, 0.9961], ["O", 0.8327, 0.4499, 0.0932], ["O", 0.6166, 0.816, 0.3879], ["O", 0.8796, 0.2048, 0.4965], ["B", 0.0552, 0.9269, 0.9045], ["B", 0.1191, 0.8877, 0.5182], ["B", 0.5346, 0.726, 0.3725], ["Y", 0.744, 0.6422, 0.8122], ["B", 0.8966, 0.0026, 0.21], ["B", 0.6827, 0.2169, 0.2055], ["O", 0.4195, 0.8171, 0.0145], ["O", 0.6167, 0.4995, 0.7912], ["B", 0.4413, 0.7732, 0.5531], ["B", 0.1515, 0.3265, 0.9415], ["B", 0.9035, 0.4385, 0.1921], ["O", 0.4402, 0.7236, 0.4498], ["O", 0.1038, 0.9437, 0.0042], ["O", 0.2716, 0.3228, 0.9329], ["O", 0.8425, 0.295, 0.856], ["O", 0.1828, 0.9777, 0.2108], ["O", 0.0092, 0.6591, 0.0457], ["O", 0.1899, 0.8009, 0.4771], ["O", 0.7806, 0.6205, 0.4486], ["O", 0.6474, 0.4778, 0.1828], ["O", 0.919, 0.4002, 0.5649], ["O", 0.9664, 0.0101, 0.8688], ["O", 0.0968, 0.2266, 0.9884], ["O", 0.0815, 0.8362, 0.839], ["Y", 0.0411, 0.1059, 0.5331], ["B", 0.6197, 0.871, 0.4868], ["O", 0.6773, 0.9816, 0.095], ["Y", 0.9591, 0.5709, 0.4383], ["Y", 0.6956, 0.477, 0.3576], ["Y", 0.7879, 0.9174, 0.9432], ["O", 0.3028, 0.5099, 0.8269], ["O", 0.9758, 0.6845, 0.5897], ["Y", 0.4686, 0.2591, 0.6746], ["Y", 0.2533, 0.8679, 0.7399], ["O", 0.6037, 0.5579, 0.5283], ["O", 0.9076, 0.0889, 0.1248], ["O", 0.2625, 0.2329, 0.1716], ["O", 0.1661, 0.3954, 0.6368], ["O", 0.4168, 0.9627, 0.7293], ["O", 0.4561, 0.3675, 0.8537], ["O", 0.8401, 0.7207, 0.942], ["O", 0.1654, 0.2528, 0.4927], ["O", 0.0875, 0.4215, 0.9024], ["B", 0.1648, 0.7096, 0.4137], ["B", 0.5222, 0.821, 0.955], ["O", 0.4074, 0.1273, 0.0838], ["O", 0.7321, 0.111, 0.8591], ["Y", 0.0863, 0.8056, 0.1537], ["O", 0.9168, 0.0107, 0.6719], ["B", 0.0911, 0.0166, 0.2706], ["O", 0.4714, 0.1229, 0.8275], ["B", 0.2013, 0.508, 0.3711], ["B", 0.7037, 0.6222, 0.5387], ["Y", 0.5702, 0.1217, 0.9946], ["B", 0.9652, 0.0669, 0.7559], ["O", 0.4382, 0.4511, 0.6001], ["O", 0.7232, 0.6884, 0.6263], ["O", 0.4721, 0.5612, 0.0455], ["O", 0.0952, 0.4612, 0.3771], ["O", 0.0193, 0.1731, 0.7255], ["B", 0.3433, 0.4071, 0.8722], ["Y", 0.8564, 0.8472, 0.6007], ["O", 0.0832, 0.111, 0.3362], ["Y", 0.9076, 0.2603, 0.0409], ["B", 0.7177, 0.4878, 0.0923], ["O", 0.2231, 0.6021, 0.4433]]}, "run_times": ["r²SCAN and HSE06 on the channel's crystal in our DFT code (8 atoms): 8 s on 16 vCPUs (Intel Xeon).", "melt, quench and vibrations of the glass with PET-MAD, 6 runs (120 atoms): 2,183 to 2,695 s each on 4 vCPUs (AMD EPYC).", "r²SCAN relaxation of the glass in our DFT code, 6 runs (120 atoms): 312 to 987 s each on 16 vCPUs (Intel Xeon).", "levels of the glass in our DFT code, once with HSE06 and twice with dielectric-dependent PBE0, 6 runs (120 atoms): 339 to 738 s each on 16 vCPUs (Intel Xeon).", "melt and quench of the insulator on the channel with PET-MAD, 10 runs (285 atoms): 824 to 1,957 s each on 16 vCPUs (AMD EPYC, Intel Xeon).", "r²SCAN relaxation of the stack in our DFT code, 10 runs (381 atoms): 216 to 492 s each on 16 vCPUs (Intel Xeon)."]}